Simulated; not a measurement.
{"formula": "LaBeH5", "space_group": "Imm2", "property": "electric field gradients and quadrupole couplings", "method": {"name": "r²SCAN", "program": "dft", "known_error": "In our tests on 74 crystals, 83 quadrupole couplings of various elements lay typically 10% from the measured ones, and within 25% four times in five, though small ones can be far off."}, "notes": ["The gradients are for atoms at rest. Vzz is the tensor's principal value of largest size. A coupling is the size of eQVzz/h, for the isotope's tabulated quadrupole moment Q (Stone, IAEA, INDC(NDS)-0833, 2021). A site's number counts its element's sites in the structure's order.", "Our tests had no ²H."], "caution": "Some of these results are doubtful; see the notes after them.", "values": {"sites": {"La": {"Vzz_1e21_V_per_m2": 4.98, "asymmetry": 0.6, "Vzz_axis": "along c", "isotope": "139La", "quadrupole_coupling_size_MHz": 24.8, "highest_NQR_line_MHz": 5.11}, "Be": {"Vzz_1e21_V_per_m2": 0.34, "asymmetry": 0.03, "isotope": "9Be", "quadrupole_coupling_size_MHz": 0.43, "highest_NQR_line_MHz": 0.215}, "H1": {"Vzz_1e21_V_per_m2": -0.67, "asymmetry": 0.72, "isotope": "2H", "quadrupole_coupling_size_MHz": 0.046, "highest_NQR_line_MHz": 0.043}, "H2": {"Vzz_1e21_V_per_m2": 0.37, "asymmetry": 0.54, "isotope": "2H", "quadrupole_coupling_size_MHz": 0.026, "highest_NQR_line_MHz": 0.023}}}, "structure": {"cell": {"a": 4.752, "b": 6.491, "c": 3.899}, "sites": [["La", "2a", 0, 0, 0], ["Be", "2b", 0, 0.5, 0.0511], ["H", "2b", 0, 0.5, 0.4287], ["H", "8e", 0.2345, 0.3411, 0.9909]], "relaxed_in": "r²SCAN", "starting_structure": "a calculated one from the Alexandria database"}, "ground_state": {"method": "r²SCAN", "program": "dft", "energy_above_hull_meV_per_atom": 10, "magnetic_order": "none"}, "notes_on_the_results": {"notes": ["At Be, H1 and H2, a coarser mesh of k-points may change the gradient by up to a quarter, or by 0.04 × 10²¹ V/m² where it is small."]}, "run_times": {"this_property": ["r²SCAN single point with electric field gradients, 2 runs (7 atoms): 6 s (8,232 k-points) and 11 s (3,072 k-points) on 16 vCPUs."]}}